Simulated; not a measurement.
{"formula": "ScZrRuRh", "space_group": "F-43m", "property": "relaxed structure and formation energy", "method": {"name": "r²SCAN", "program": "dft", "known_error": "On alloys and other crystals with few anions or none in our tests, it missed measured formation enthalpies by 0.05 eV per atom and volumes by 1.5% on average. Its competing phases and elements may have used any of our builds. Put on one zero, their energies agreed within 0.13 meV per atom in nine of ten, but about one magnetic run in fifty ended in another state."}, "notes": ["A learned potential took the relaxation's first steps, and DFT finished it. No distortion of lower symmetry was looked for, except any that an order of spins or orbitals brings, so the crystal may be unstable against one.", "The hull is built from a list of measured and predicted phases of these elements, in the same method. Most of those were relaxed by a learned potential and then loosely by DFT, which in a few left the potential's cell as it was.", "In our tests the cohesive energies of 22 transition metals missed by 0.4 eV per atom on average, and a compound carries its elements' errors in proportion.", "The states at the Fermi level are averaged over about 0.1 eV.", "Our list of phases has no other structure of this formula, so none was compared."], "values": {"formation_energy_eV_per_atom": -0.861, "energy_above_hull_meV_per_atom": 36, "cohesive_energy_eV_per_atom": 6.22, "band_gap_eV": 0.0, "states_at_fermi_level_per_eV_per_atom": 0.33, "unenhanced_sommerfeld_coefficient_mJ_per_K2_per_mol_of_atoms": 0.77, "density_g_per_cm3": 8.33, "volume_Å3_per_atom": 16.94, "magnetic_order": "none", "dimensions_of_bonding": 3, "is_polar": false, "nearest_neighbours_Å": {"Sc–Rh": 2.8, "Sc–Ru": 2.8, "Zr–Ru": 2.8}, "neighbours": {"Sc": "4 Ru at 2.80 Å, 4 Rh at 2.80 Å and 6 Zr at 3.24 Å", "Zr": "4 Ru at 2.80 Å, 4 Rh at 2.80 Å and 6 Sc at 3.24 Å", "Ru": "4 Sc at 2.80 Å, 4 Zr at 2.80 Å and 6 Rh at 3.24 Å", "Rh": "4 Sc at 2.80 Å, 4 Zr at 2.80 Å and 6 Ru at 3.24 Å"}, "lowest_mixture_of_other_formulas": [{"formula": "ScRh", "space_group": "Pm-3m", "share_of_atoms": 0.5, "formation_energy_eV_per_atom": -1.075, "structure_is_from": "the Materials Project"}, {"formula": "ZrRu", "space_group": "Pm-3m", "share_of_atoms": 0.5, "formation_energy_eV_per_atom": -0.72, "structure_is_from": "the Materials Project"}], "energy_above_that_mixture_meV_per_atom": 36}, "structure": {"cell": {"a": 6.472}, "sites": [["Sc", "4a", 0, 0, 0], ["Zr", "4b", 0.5, 0.5, 0.5], ["Ru", "4c", 0.25, 0.25, 0.25], ["Rh", "4d", 0.75, 0.75, 0.75]], "relaxed_in": "r²SCAN", "before_relaxation": {"source": "a calculated one from the Alexandria database", "space_group": "F-43m", "cell": {"a": 6.512}, "sites": [["Sc", "4a", 0, 0, 0], ["Zr", "4b", 0.5, 0.5, 0.5], ["Ru", "4c", 0.25, 0.25, 0.25], ["Rh", "4d", 0.75, 0.75, 0.75]]}}, "notes_on_the_results": {"notes": ["The formation energy is relative to hcp Sc (ferromagnetic in r²SCAN, unlike the real metal; the moments lower that metal by about 40 meV per Sc atom), ω-Zr (lower in r²SCAN than its usual form), hcp Ru and fcc Rh.", "No lower state came from starting with parallel or opposed spins."]}, "run_times": {"relaxation_and_ground_state": ["The learned potential PET-MAD, first guess at the structure, which DFT may not use (4 atoms): 10 s on 4 vCPUs (AMD EPYC).", "r²SCAN single point, 7 runs: from 5 s (4 atoms, 8×8×8 k-mesh, spin-polarised, light settings) to 17 s (8 atoms, 256 k-points, spin-polarised, light settings) on 4 vCPUs, summing to 75 s.", "r²SCAN relaxation, 2 runs (4 atoms, 4 steps): 6 s (8×8×8 k-mesh) and 14 s (15×15×15 k-mesh) on 4 vCPUs (AMD EPYC).", "r²SCAN single point with band energies (4 atoms, 9×9×9 k-mesh, bands at 108 k-points): 7 s on 4 vCPUs (AMD EPYC).", "Together these used 7.5 vCPU-minutes."]}}